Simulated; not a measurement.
{"formula": "MgCN2", "space_group": "R-3m", "property": "point defect", "of": {"defect": "P on N's site"}, "method": {"name": "r²SCAN supercell at one k-point, searched from several starting structures in PBEsol, corrected for its size, and set against HSE06's band edges", "program": "VASP 6.6.1, with our DFT code for the band edges and the permittivity, and pydefect 0.10.1 for the correction", "known_error": "This sort of defect wasn't checked systematically, but donors' levels deeper than 0.1 eV were 0.4 eV from measured ones on average, and anion vacancies' 0.6 eV; formation energies were 0.5 eV off for Schottky and Frenkel pairs, nearly all in halides, and a like calculation of neutral oxygen vacancies was 0.8 eV off."}, "notes": ["Charges from +4 to −4 were calculated, in a supercell of 60 atoms whose images lie 9.5 Å apart. There, at one mean-value k-point, away from Γ, VASP relaxed 25 defect structures with PBEsol, and then, with r²SCAN, the best at each charge that the defect held. A relaxation stops, often at its first step in the second functional, once it is predicted to gain under 4 meV more in the first or 8 meV in the second, and that gain is counted. One that runs out of steps may have up to 50 meV left. The size correction (after Kumagai and Oba) uses a static permittivity of 6.1 to 12.1 by axis.", "An electron that might trap itself beside it wasn't sought. Only the nearest neighbours are listed, so longer bonds may be left out.", "The remaining notes are on the crystal's structure and ground state.", "The gap in r²SCAN is typically 20 to 30% too narrow, by our tests."], "caution": "Some of these results are doubtful; see the notes after them.", "values": {"stable_charges": null, "transition_levels": null, "formation_energy_with_fermi_level_at_valence_band_top_eV": null, "formation_energy_with_fermi_level_in_mid_gap_eV": null}, "structure": {"cell": {"a": 3.264, "c": 14.125}, "sites": [["Mg", "3a", 0, 0, 0], ["C", "3b", 0, 0, 0.5], ["N", "6c", 0, 0, 0.4134]], "relaxed_in": "r²SCAN", "starting_structure": "a calculated one from the Materials Project"}, "ground_state": {"method": "r²SCAN", "program": "our DFT code", "energy_above_hull_meV_per_atom": 0, "magnetic_order": "none"}, "notes_on_the_results": {"notes": ["The band edges are HSE06's, by our DFT code, 5.1 eV apart. Aligned by the mean electrostatic potential, HSE06's valence-band top lies 0.53 eV below r²SCAN's, and its conduction-band bottom 0.26 eV above r²SCAN's, whose gap is 4.29 eV with the supercell's settings. Unless it is said below, a deep level stays put while those edges move, so its depth changes by that edge's shift.", "The defect's levels aren't settled, since at a charge of −3 and −4 the whole cell rearranged. Started from the same rearrangement, the perfect supercell gains nothing that matters in PBEsol, so the rearrangement is the defect's own, and reaches too far for this cell.", "The study goes on without counting those runs of the defect, so none of the numbers below is settled. As the Fermi level rises through the gap, the defect's charge goes from +2 to +1, then 0, then −2. (+2/+1) isn't settled: it comes out 0.14 eV above the valence-band top and 4.94 eV below the conduction-band bottom, but would move towards the trapped hole's level by as much as that one is too deep. The crossing (+2/0) doesn't depend on that, and lies 0.63 eV above the valence-band top. (+1/0) lies 1.13 eV above the valence-band top and 3.95 eV below the conduction-band bottom: its hole traps itself on and around one P (one with 1 C and 3 Mg neighbours). That comes from the closed shell's own orbital, counted from the band edge, which avoids the self-interaction that spreads such a carrier. This level moves with that edge, so HSE06's shift is no part of its depth. (0/−2) lies 4.08 eV above the valence-band top and 1.00 eV below the conduction-band bottom. It takes more than one electron at once (negative U), and there the charge −1 lies 0.60 eV higher.", "At a charge of 0, it has 1 C at 1.58 Å, where N had 1 C at 1.22 Å. At a charge of +2, it has 1 C at 1.65 Å, 1 N at 1.79 Å and 2 Mg at 2.43 to 2.48 Å, where N had 1 C at 1.22 Å and 2 Mg at 2.20 Å, and lies 0.7 Å off the site, and one N atom has moved 0.9 Å towards the defect's site. At a charge of −2, it has 1 C at 1.60 Å and 1 Mg at 2.44 Å, where N had 1 C at 1.22 Å and 1 Mg at 2.20 Å, and 2 C atoms have moved 0.7 Å off their sites. At a charge of +1 the defect has the trapped hole. 44% of its orbital is on one P, with 27% in all on two N nearby. The P's bond to C, of 1.58 Å, lengthens by 0.03 Å, and its 3 bonds to Mg, of 2.45 Å, lengthen by between 0.01 and 0.12 Å.", "Formation energy, not settled: 4.35 eV with the Fermi level in mid-gap (3.08 eV at the valence-band top and 2.35 eV at the conduction-band bottom), under the conditions of growth that favour the defect most, with chemical potentials, counted from the elements at 0 K, of −1.75 eV for P and −1.03 eV for N, in equilibrium with elemental C and solid Mg₂PN₃ from the Materials Project.", "At a charge of +1 the defect can capture an electron from the conduction-band bottom, which frees 3.95 eV. Its luminescence isn't settled, since its levels aren't, so these numbers are only for information. The atoms then move, by 1.7 amu^½ Å in mass-weighted distance, and give 0.80 eV to phonons, so the emission peaks at 3.15 eV. Of that relaxation, 0.42 eV is the correction for the cell's size, mostly for the ions' polarisation beyond it. The motion and its forces are only those within the cell. By the forces that set off that motion, the phonons' mean energy is 84 meV, and so the Huang–Rhys factor is 9.5. That makes the band 0.61 eV wide at half its height in the cold, and 0.64 eV at 300 K. The two states' parabolas cross 3.1 eV up, which is the classical barrier to capture without light. Any error in HSE06's gap passes into these energies.", "At a charge of −3 and −4 at least one starting structure didn't settle, or rearranged the whole cell, and is left out.", "These further numbers aren't settled. States at a charge of −3 and −4 aren't counted, since the whole cell rearranged. If they are counted, then by r²SCAN's own states, at +4, +3, +2, +1, 0, −1, −2, −3 and −4, without the trapped one, (−2/−3) lies 0.43 eV below the conduction-band bottom, and the uncounted state at a charge of −4 misses being stable by 0.38 eV.", "The remaining notes are on the crystal's structure and ground state.", "Learned potentials relaxed some other structures of this formula and put them higher, and DFT didn't calculate them, so one may still be lower."]}, "run_times": {"this_property": ["Our DFT code, r²SCAN single point (4 atoms, 196 k-points): 2 s on 4 vCPUs (AMD EPYC).", "Our DFT code, HSE06 single point with band energies (4 atoms, 108 k-points, bands at 3 k-points): 5 s on 16 vCPUs (AMD EPYC).", "Our DFT code, r²SCAN single point with band energies (4 atoms, 392 k-points, bands at 4 k-points): 2 s on 4 vCPUs (AMD EPYC).", "Our DFT code, r²SCAN DFPT Γ-point phonons, permittivity and Born charges with their ground state (4 atoms, 196 k-points, 196-point k-mesh for the density and further k-points of its own for the field's response): 5 s on 4 vCPUs (AMD EPYC).", "pydefect, finite-size charge corrections, 39 runs: 2 to 4 s each on 4 vCPUs (AMD EPYC), summing to 84 s.", "Its runs, timed or not, include those on the perfect crystal, and any on an element, but not those behind its hull of competing phases."]}}